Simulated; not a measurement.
{"formula": "YTaN2", "space_group": "Pnma", "property": "surface energy and work function", "of": {"face": "(1 1 1)", "termination": "N, with Y at 0.96 Å, Ta at 1.04 Å, N at 1.31 Å, YTa at 1.68 Å and 4 N at 2.25 Å beneath it as cut"}, "method": {"name": "r²SCAN on a slab", "program": "dft", "known_error": "In our r²SCAN tests, work functions were 0.2 eV too low on average and up to 0.7 (37 faces of 16 crystals), and five elements' mean surface energies within 21% of measurement; compounds' are untested."}, "notes": ["The surface stress is rough: in our test on one face of a metal, it went from 0.8 to 1.9 N/m with the mesh and the thickness.", "The cut isn't flat, but goes round some atoms.", "The cut breaks 21.7 Y–Ta (3.18 to 3.33 Å), 16.2 Y–N (2.42 to 2.52 Å), 8.1 Ta–N (2.09 to 2.22 Å), 8.1 Ta–Ta (3.13 to 3.23 Å) and 8.1 Y–Y (3.23 to 3.55 Å) bonds per nm², for the two new faces together.", "The slab is bare and stoichiometric. A learned potential (PET-OMat) chose its cut and starting positions, from which r²SCAN relaxed it. A reconstruction may have been missed, and no other thickness was tried.", "The values leave out spin–orbit coupling."], "caution": "The crystal's structure or ground state is in some doubt; see the notes after the results.", "structure": {"cell": {"a": 5.65, "b": 3.228, "c": 11.004}, "sites": [["Y", "4c", 0.0891, 0.25, 0.1361], ["Ta", "4c", 0.4196, 0.25, 0.8854], ["N", "4c", 0.1625, 0.25, 0.758], ["N", "4c", 0.2407, 0.25, 0.4971]], "relaxed_in": "r²SCAN", "starting_structure": "a calculated one from the Alexandria database", "slab": {"atoms": 64, "thickness_A": 10.9, "surface_cell": {"a": 6.51, "b": 11.47, "gamma": 82.0}}}, "values": {"surface_energy_J_per_m2": 1.77, "work_function_eV": 3.16, "tensile_surface_stress_averaged_over_directions_N_per_m": 1.5, "outer_atoms_move_out_from_slab_middle_A": {"N": -0.15}}, "ground_state": {"method": "r²SCAN", "program": "dft", "energy_above_hull_meV_per_atom": 26, "magnetic_order": "none"}, "notes_on_the_results": {"notes": ["The remaining notes are on the crystal's structure and ground state.", "The ground state's bands, in r²SCAN, touch or overlap only slightly, and that functional can close a real gap."]}, "run_times": {"this_property": ["The learned potential PET-OMat, first guess at the structure, which DFT may not use (16 atoms): 11 s on 4 vCPUs (AMD EPYC).", "The learned potential PET-OMat, screening and relaxations of candidate slabs, 3 runs (at most 112 atoms): from 41 s (1 face) to 2.6 min (13 faces) on 16 vCPUs, summing to 4.2 min.", "r²SCAN relaxation in a fixed cell (64 atoms, 24 k-points, cell with vacuum, 8 steps): 2.2 min on 16 vCPUs (AMD EPYC).", "r²SCAN single point (64 atoms, 45 k-points, cell with vacuum): 78 s on 16 vCPUs (AMD EPYC).", "r²SCAN single point (16 atoms, 1,080 k-points): 1.9 min on 4 vCPUs (Intel Xeon 6975P-C).", "r²SCAN relaxation in a fixed cell, 2 runs (cell with vacuum): 19 s (16 atoms, 84 k-points, 6 steps) and 48 s (32 atoms, 48 k-points, 9 steps) on 16 vCPUs (AMD EPYC).", "r²SCAN single point, 4 runs: from 10 s (16 atoms, 1,020 k-points) to 26 s (32 atoms, 85 k-points, cell with vacuum) on 16 vCPUs (AMD EPYC), summing to 73 s.", "r²SCAN single point with band energies (32 atoms, 85 k-points, bands at 23 k-points, cell with vacuum): 32 s on 16 vCPUs (AMD EPYC).", "Together these used 3.0 vCPU-hours.", "These runs were for 3 cuts of its faces together."]}}